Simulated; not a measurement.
{"formula": "NaCoHP2O7", "space_group": "P1", "property": "orbital make-up of the electronic states", "method": {"name": "r²SCAN+U (U = 2.3 eV on Co), with Löwdin's projections of the states", "program": "our DFT code", "known_error": "In our tests on eleven compounds of Cr to Ni, VASP's U, which acts on other orbitals than our DFT code's, gave the d states 1 to 9 points more of the valence edge, in one made the lowest empty state another band's, and moved the d states' centre up by up to 0.4 eV and the anion's p down by up to 0.6 in the five where those were compared, while another choice of orbitals often changes a share by 10 to 60% of itself."}, "notes": ["Our DFT code projects the states on free atoms' orbitals, made orthogonal by Löwdin's method, and our own script averages over energy, so counts and shares are approximate.", "A shell's centre is the mean energy of the middle 80% of its filled states, over all its element's atoms, and its marks are the means around their 10% and 90% points. Its count includes its share of the bonds, so a formally empty shell has one too.", "Energies are from the valence-band top, and states are counted down to −12 eV. A shell may have gaps between its marks, so its centre is a mean and needn't be a level. Weight in a distant band can pull a mark far out, and the centre too.", "The U lowers the filled states of the shell that it acts on and raises the empty ones, so these figures depend on its size.", "The shares of the highest filled and the lowest empty state are means over any states that are degenerate with them. Those within 0.3 eV can differ, since a flatter band nearby can outweigh that state.", "The rest of the states lies in shells that aren't named, such as most elements' outer s, or in no orbital, as between the atoms. Most metals' empty p shells aren't projected on, so their neighbours' counts and shares take in part of that weight.", "The remaining notes are on the crystal's structure and ground state.", "The crystal's structure is within 0.1 Å of space group P-1.", "In our tests on oxides, the gap in r²SCAN with a U missed measured ones by 0.5 eV on average, and was about as often too wide as too narrow.", "r²SCAN+U can choose the wrong magnetic order, or give one to a crystal that really has none."], "caution": "Some of these results are doubtful; see the notes after them.", "structure": {"cell": {"a": 6.521, "b": 6.515, "c": 6.646, "alpha": 84.17, "beta": 66.75, "gamma": 87.57}, "sites": [["Na", "1a", 0, 0, 0], ["Na", "1a", 0.376, 0.6792, 0.5183], ["Co", "1a", -0.0286, 0.4895, 0.3727], ["Co", "1a", 0.4058, 0.1949, 0.1469], ["H", "1a", 0.1141, 0.6296, 0.9586], ["H", "1a", 0.2635, 0.0506, 0.561], ["P", "1a", -0.0508, -0.0177, 0.4809], ["P", "1a", 0.4308, 0.6997, 0.0364], ["P", "1a", 0.5236, 0.2189, 0.6251], ["P", "1a", 0.8557, 0.4614, 0.8926], ["O", "1a", -0.0378, 0.5492, 0.0409], ["O", "1a", 0.0269, 0.4559, 0.6621], ["O", "1a", 0.0539, 0.17, 0.3159], ["O", "1a", 0.0707, 0.9296, 0.6331], ["O", "1a", 0.3079, 0.7509, 0.8853], ["O", "1a", 0.3258, 0.5129, 0.2034], ["O", "1a", 0.3536, 0.226, 0.856], ["O", "1a", 0.4156, 0.1309, 0.4783], ["O", "1a", 0.4595, 0.8767, 0.1528], ["O", "1a", 0.6392, 0.4175, 0.5073], ["O", "1a", 0.6753, 0.6283, 0.878], ["O", "1a", 0.7039, 0.0516, 0.6388], ["O", "1a", 0.7403, 0.2625, 0.0092], ["O", "1a", 0.9223, 0.8059, 0.3625]], "relaxed_in": "r²SCAN+U (U = 2.3 eV on Co)", "starting_structure": "a calculated one from the Materials Project"}, "values": {"filled_shells": {"Co 3d": {"electrons_per_atom": 7.2, "centre_eV": -2.16, "lower_mark_eV": -5.1, "upper_mark_eV": -0.1}, "H 1s": {"electrons_per_atom": 0.4, "centre_eV": -8.48, "lower_mark_eV": -10.5, "upper_mark_eV": -5.1}, "P 3p": {"electrons_per_atom": 1.1, "centre_eV": -6.1, "lower_mark_eV": -10.0, "upper_mark_eV": -2.9}, "O 2p": {"electrons_per_atom": 5.1, "centre_eV": -3.67, "lower_mark_eV": -7.6, "upper_mark_eV": -1.2}}, "shares_within_0.3_eV_of_the_valence_band_top_percent": {"Co 3d": 76, "O 2p": 22, "the rest": 1}, "shares_within_0.3_eV_of_the_conduction_band_bottom_percent": {"Co 3d": 96, "O 2p": 3, "the rest": 1}, "shares_of_the_highest_filled_state_percent": {"Co 3d": 71, "O 2p": 27, "the rest": 1}, "shares_of_the_lowest_empty_state_percent": {"Co 3d": 95, "O 2p": 3, "the rest": 2}}, "ground_state": {"method": "r²SCAN+U", "program": "our DFT code", "energy_above_hull_meV_per_atom": 0, "magnetic_order": "antiferromagnetic"}, "notes_on_the_results": {"notes": ["What a shell has below the lowest energy that is counted, as in the 2s bands of N, O and F, is left out, so its count can be short. That limit may run through a band here, so the marks and centres of H 1s may depend on it.", "The remaining notes are on the crystal's structure and ground state.", "The crystal's relaxation moved far from the starting structure.", "The electrons with a U may settle in several states, and this is the lowest that a search found in this cell."]}, "run_times": {"this_property": ["Our DFT code, r²SCAN+U single point with density of states (48 atoms, 45 k-points, 420-point k-mesh for the density of states, spin-polarised): 26 min on 16 vCPUs (Intel Xeon)."]}}